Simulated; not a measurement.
{"subject": "Diffusion of one W adatom on one layer of pseudomorphic Nb on Ta(110)", "series": ["Adatoms on one layer of pseudomorphic Nb on Ta(110), in which the adatom changes", "W adatoms on Ta(110), with a pseudomorphic cap beneath them, in which the cap changes"], "substrate": "The cell has Nb₁₆Ta₄₈ and one adatom, in 11.41 × 11.41 Å at 109°, and is 22.5 Å high. It was cut from the bcc crystal (a = 3.294 Å in r²SCAN+rVV10), with close-packed rows along x, and its lowest 32 atoms are held. The added element's arrangement is a chosen model, begun on the sites that continue the metal's own stacking, and wasn't compared with others, such as mixed, clustered or misfitted ones. The clean slab was relaxed in each semilocal method, also from one random shake, which found nothing lower by over 0.02 eV. No other reconstruction was tried, whatever the real face does.", "method": {"r²SCAN+rVV10": "Plane-wave PAW in the DFT code, with a cutoff of 450 eV (the middle of a smooth one), 3 × 3 k-points centred on Γ, Gaussian smearing of 0.15 eV extrapolated to zero, and a dipole correction. Spin is collinear, with a free moment. Each site and saddle is converged to 0.03 eV/Å on DFT's own forces, and each saddle's DFT curvature along its path is negative or nearly zero, unless a doubt says otherwise. Forces had an SCF tolerance of 1e-6 eV an atom, which is looser than the default. Each energy had the default, and the program's search for lower electronic states.", "PBEsol": "Converged in the same way at its own lattice constant (-0.4%), with a cutoff of 420 eV. Its points began at r²SCAN+rVV10's, and it had no search of its own for other sites or paths.", "RPBE": "Converged in the same way at its own lattice constant (+1.4%), with a cutoff of 420 eV. Its points began at r²SCAN+rVV10's, and it had no search of its own for other sites or paths.", "search": "The learned potential PET-MAD-S v1.6.0 and then PET-OMAD-S v1.0.0, corrected to this case's 12 r²SCAN+rVV10 points, proposed the structures. From 6 unlike places it found 1 site and traced 2 paths between sites, and 1 exchange with one surface atom, of which DFT followed the lowest if it came within about 0.6 eV of the hops. Every energy here is DFT's, but which sites a saddle joins, and the stability of each point in other directions, rest on that corrected potential. An exchange that DFT didn't follow can still end far below the adatom's lowest site.", "left_out": "The energies have no zero-point or thermal part, and no spin–orbit coupling. The cell is neutral, and the surface has no defects but those named."}, "known_errors": ["No measurement on a strained, capped, alloyed or partly covered metal was compared. Against 87 measured barriers on flat faces, mostly of metals, r²SCAN+rVV10's median error is 26% (0.08 eV), more often too high than too low, which misses our mark of 20%. Between cases that share an adatom or a substrate and differ by over 0.1 eV, it has the right order in 169 of 186 pairs, with a mean error of 47% of the mean difference. The measurements have errors too, and those of different laboratories sometimes differ severalfold. On the 67 that all three have, the median errors are 25% in r²SCAN+rVV10, 26% in PBEsol and 19% in RPBE.", "Against 26 measured adsorption energies of metal atoms, nearly all on metals, r²SCAN+rVV10's median error is 26% (0.53 eV; always guessing the measured median gives 15%), and it binds too strongly in 21. That misses our mark of 10%.", "A harder search from other starts, begun on another potential, was made for 24 random cases of this sort. It changed none of 31 barriers by over 0.03 eV, and 2 more had a value in only one of the searches. Rearranged structures are only met by chance, and it met one over 0.1 eV below the usual search's lowest in 1 of those cases. In one its lowest site was 1.6 eV (20%) higher.", "In 15 random cases on flat metals, two more layers with a finer k-mesh and more vacuum changed barriers by a mean of 0.01 eV (2% of their mean size) and at most 0.03 eV, and adsorption energies by a mean of 0.04 eV (1% or less of their mean size) and at most 0.14 eV. In 1 case the larger cell gave no barrier. In one more the two cells' lowest sites were unlike structures, 2.8 eV apart.", "In 11 random cases on flat metals, a wider cell changed barriers by a mean of 0.01 eV (3% of their mean size) and at most 0.07 eV, and adsorption energies by a mean of 0.04 eV (1% of their mean size) and at most 0.11 eV. In one more the two cells' lowest sites were unlike structures, 1.1 eV apart."], "meanings": "An adsorption energy is from the clean slab and the free atom, and is negative where the atom binds. A barrier for hopping is the highest saddle on the lowest route that was found from the adatom's lowest site to a copy of it, less that site's energy. A structure counts as rearranged, and not as a site, if an atom of the slab has left its place, or if the adatom lies over 2 Å below where it would touch the slab from above (by covalent radii).", "energies_eV": {"barrier for hopping, in the easiest direction": {"r²SCAN+rVV10": 0.57, "PBEsol": 0.584, "RPBE": 0.547}, "adsorption energy": {"r²SCAN+rVV10": -5.87, "PBEsol": -6.723, "RPBE": -5.562}}, "agreement_between_methods": ["The barrier for hopping spans 0.037 eV among these 3 methods, or 7% of their mean size.", "The adsorption energy spans 1.161 eV among these 3 methods, or 19% of their mean size.", "They agree on the sign of each energy that more than one of them gives."], "rates_per_second": {"about": "At 25, 100, 250 and 400 °C, for crossing one copy of that saddle from the site that its barrier counts from, by transition-state theory with no tunnelling or recrossing. Every method takes r²SCAN+rVV10's prefactors, which treat the adatom alone, on a held slab, as a quantum harmonic oscillator. The prefactors haven't been checked against measurements, and an error of 0.1 eV in a barrier changes a rate 49-fold at 25 °C and 5.6-fold at 400 °C.", "hopping, in the easiest direction": {"prefactor": "1.6e12, 1.6e12, 1.6e12, 1.6e12 (from vibrations of 1.5, 2.9 and 4.9 THz at the site, and 2.8 and 5.0 THz across the saddle)", "r²SCAN+rVV10": "3.6e2, 3.1e4, 5.0e6, 8.4e7", "PBEsol": "2.1e2, 2.0e4, 3.7e6, 6.6e7", "RPBE": "8.8e2, 6.4e4, 8.4e6, 1.3e8", "fastest_over_slowest": "4.2, 3.2, 2.3, 1.9"}}, "routes_in_r²SCAN+rVV10": {"barrier for hopping, in the easiest direction": "Routes of this height span the whole plane. On the corrected potential one of them has 1 move, of 2.9 Å, and advances by (2.9, 0.0) Å."}, "sites_and_saddles_in_r²SCAN+rVV10": {"lowest site": {"place": "a long bridge (the lattice's own site)", "nearest_neighbours_A": "2 Nb at 2.43, 2 Nb at 2.81", "height_over_the_clean_slab's_outermost_atom_A": 1.64, "most_displaced_atom_of_the_slab": "Nb, by 0.13 Å", "adatom's_Bader_charge_e": -0.65, "adatom's_Hirshfeld_moment_muB": 0.0, "change_in_the_work_function_eV": -0.29, "atoms_around_the_adatom_A": "W 0.00 0.00 0.00; Nb 0.99 1.40 -1.72; Nb -0.99 -1.40 -1.72; Nb 1.93 -1.37 -1.52; Nb -1.94 1.37 -1.52; Ta 0.00 0.00 -3.95"}, "saddle of the hop": {"energy_over_the_lowest_site_eV": 0.57, "place": "a short bridge", "nearest_neighbours_A": "2 Nb at 2.38", "height_over_the_clean_slab's_outermost_atom_A": 1.75, "most_displaced_atom_of_the_slab": "Nb, by 0.18 Å", "adatom's_Bader_charge_e": -0.58, "adatom's_Hirshfeld_moment_muB": 0.0, "change_in_the_work_function_eV": -0.29, "adatom's_rough_share_of_the_motion_along_the_path": 0.89, "atoms_around_the_adatom_A": "W 0.00 0.00 0.00; Nb -0.53 1.45 -1.82; Nb 0.53 -1.45 -1.82; Nb -2.29 -1.25 -1.64; Nb 2.30 1.26 -1.64; Nb -3.43 1.40 -1.72; Nb 3.43 -1.40 -1.72"}}, "clean_surface": {"work_function_eV": {"r²SCAN+rVV10": 4.71, "PBEsol": 4.63, "RPBE": 4.38}, "top_layer's_d_band_centre_from_the_Fermi_level_eV": {"r²SCAN+rVV10": {"Nb": 0.98}}}, "free_atom": {"moment_muB": {"r²SCAN+rVV10": 6.0, "PBEsol": 6.0, "RPBE": 6.0}, "note": "Each is that method's lowest state, while the real atom has 4 unpaired electrons (by ASE's table)."}, "run_times": ["r²SCAN+rVV10 relaxation of a bulk metal in the DFT code (1 atoms): 12 s on 8 vCPUs (AMD EPYC).", "r²SCAN+rVV10 relaxation of a clean slab (64 atoms): 770 s on 16 vCPUs (AMD EPYC).", "search for sites and paths on the learned potential PET-MAD-S v1.6.0 (65 atoms): 93 s on 8 vCPUs (Intel Xeon).", "r²SCAN+rVV10 single points that steer the search in the DFT code, 3 runs (65 atoms): 337 to 1,802 s each on 16 vCPUs (AMD EPYC, Intel Xeon).", "search for sites and paths on the learned potential PET-OMAD-S v1.0.0, corrected to the DFT points so far, 2 runs (65 atoms): 105 to 120 s each on 8 vCPUs (AMD EPYC, Intel Xeon).", "r²SCAN+rVV10 points that settle a minimum, and its search for lower states, in the DFT code (65 atoms): 1,176 s on 16 vCPUs (AMD EPYC).", "r²SCAN+rVV10 points that settle a saddle, and its search for lower states, in the DFT code (65 atoms): 2,276 s on 16 vCPUs (AMD EPYC).", "r²SCAN+rVV10 single point of a clean slab, with the search for lower states, in the DFT code (64 atoms): 1,047 s on 16 vCPUs (AMD EPYC).", "r²SCAN+rVV10 states of a free atom in the DFT code (1 atoms): 31 s on 8 vCPUs (AMD EPYC).", "r²SCAN+rVV10 single points for the adatom's vibrations in the DFT code, 2 runs (65 atoms): 683 to 756 s each on 16 vCPUs (Intel Xeon, Intel Xeon Platinum 8488C).", "PBEsol relaxation of a bulk metal in the DFT code (1 atoms): 8 s on 8 vCPUs (AMD EPYC).", "PBEsol relaxation of a clean slab, 2 runs (64 atoms): 32 to 356 s each on 16 vCPUs (AMD EPYC).", "PBEsol single point of a clean slab, with the search for lower states, in the DFT code (64 atoms): 649 s on 16 vCPUs (Intel Xeon 6975P-C).", "PBEsol states of a free atom in the DFT code (1 atoms): 13 s on 8 vCPUs (AMD EPYC).", "PBEsol points that settle a minimum, and its search for lower states, in the DFT code (65 atoms): 397 s on 16 vCPUs (AMD EPYC).", "PBEsol points that settle a saddle, and its search for lower states, in the DFT code (65 atoms): 1,120 s on 16 vCPUs (Intel Xeon 6975P-C).", "RPBE relaxation of a bulk metal in the DFT code (1 atoms): 9 s on 8 vCPUs (AMD EPYC).", "RPBE relaxation of a clean slab, 2 runs (64 atoms): 41 to 382 s each on 16 vCPUs (AMD EPYC).", "RPBE single point of a clean slab, with the search for lower states, in the DFT code (64 atoms): 707 s on 16 vCPUs (Intel Xeon 6975P-C).", "RPBE states of a free atom in the DFT code (1 atoms): 13 s on 8 vCPUs (AMD EPYC).", "RPBE points that settle a minimum, and its search for lower states, in the DFT code (65 atoms): 532 s on 16 vCPUs (AMD EPYC).", "RPBE points that settle a saddle, and its search for lower states, in the DFT code (65 atoms): 1,026 s on 16 vCPUs (Intel Xeon)."]}